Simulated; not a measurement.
{"formula": "C14H13NO6", "space_group": "P-1", "property": "relaxed structure and formation energy", "method": {"name": "r²SCAN+rVV10", "program": "dft", "known_error": "On molecular and organic crystals with hydrogen in our tests, none with a Hubbard U, it put 14 formation energies 0.1 eV per atom below their measured enthalpies, and made volumes 5% too small, on average. Its competing phases and elements may have used any of our builds. Put on one zero, their energies agreed within 0.13 meV per atom in nine of ten, but about one magnetic run in fifty ended in another state."}, "notes": ["DFT took every step of the relaxation. No distortion of lower symmetry was looked for, except any that an order of spins or orbitals brings, so the crystal may be unstable against one.", "The hull is built from a list of measured and predicted phases of these elements, in the same method. Most of those were relaxed by a learned potential and then loosely by DFT, which in a few left the potential's cell as it was.", "The formation energy leaves out zero-point energy, which matters with so much hydrogen, and in our tests those of compounds rich in N–H bonds lay 0.06 to 0.19 eV per atom below their measured enthalpies.", "The cohesive energy is relative to free atoms, and not to free molecules.", "An organic compound can lie far above the hull and still keep, since its bonds change only over high barriers.", "The groups are judged by their atoms' distances, and leave out bonds to metals.", "A label such as C1 counts that element's sites, in the structure's order.", "The formation energy is relative to graphite, H₂ molecules, O₂ molecules and N₂ molecules.", "Our list of phases has no other structure of this formula, so none was compared."], "caution": "Some of these results are doubtful; see the notes after them.", "values": {"formation_energy_eV_per_atom": -0.379, "energy_above_hull_meV_per_atom": 211, "cohesive_energy_eV_per_atom": 5.09, "band_gap_eV": 1.66, "gap_is_direct": false, "least_direct_gap_eV": 1.69, "density_g_per_cm3": 1.61, "volume_Å3_per_atom": 8.82, "magnetic_order": "none", "covalent_groups_of_non_metals_per_formula_unit": {"C7H8NO2": 1, "C7H5O4": 1}, "dimensions_of_bonding": 0, "is_polar": false, "nearest_neighbours_Å": {"H–O": 0.98, "C–H": 1.08, "H–N": 1.08, "C–O": 1.21, "C–C": 1.38}, "neighbours": {"C1, C5, C9, C12 and C14": "1 H at 1.08 Å and 2 C at 1.38 to 1.40 Å (C–C–C 119 to 121°)", "C2 and C3": "1 H at 1.08 Å, 1 N at 1.34 Å and 1 C at 1.38 Å (N–C–C 120°)", "C4 and C11": "3 C at 1.39 to 1.49 Å", "C6 and C8": "2 O at 1.21 to 1.33 Å (123 to 125° apart) and 1 C at 1.49 Å", "C7": "3 H (1 at 1.08 and 2 at 1.09 Å) and 1 O at 1.44 Å", "C10 and C13": "1 O at 1.35 Å and 2 C at 1.39 to 1.41 Å", "H1, H3, H4, H5, H6, H7, H9, H10, H11 and H13": "1 C at 1.08 to 1.09 Å", "H2": "1 N at 1.08 Å, facing 1 O at 1.53 Å (N–H···O 175°)", "H8": "1 O at 0.98 Å, facing 1 O at 1.78 Å (O–H···O 145°)", "H12": "1 O at 1.01 Å, facing 1 O at 1.61 Å (O–H···O 151°)", "O1, O4 and O5": "1 C at 1.21 to 1.27 Å", "O2": "2 C at 1.33 and 1.44 Å (115° apart)", "O3 and O6": "1 H at 0.98 to 1.01 Å and 1 C at 1.35 Å", "N": "1 H at 1.08 Å and 2 C at 1.34 Å (C–N–C 122°)"}, "lowest_mixture_of_other_formulas": [{"formula": "C", "share_of_atoms": 0.397}, {"formula": "H2O", "space_group": "R-3", "share_of_atoms": 0.353, "formation_energy_eV_per_atom": -1.067, "structure_is_from": "the Materials Project"}, {"formula": "(NH4)2CO3·H2O", "space_group": "Pnma", "share_of_atoms": 0.25, "formation_energy_eV_per_atom": -0.855, "structure_is_from": "OQMD"}], "energy_above_that_mixture_meV_per_atom": 211}, "structure": {"cell": {"a": 6.798, "b": 8.799, "c": 11.302, "alpha": 103.24, "beta": 97.38, "gamma": 110.53}, "sites": [["C", "2i", -0.0068, 0.357, 0.3301], ["C", "2i", 0.0629, 0.5152, 0.3116], ["C", "2i", 0.1477, 0.5993, 0.894], ["C", "2i", 0.1489, 0.783, 0.7682], ["C", "2i", 0.22, 0.7607, 0.8816], ["C", "2i", 0.2302, 0.959, 0.7569], ["C", "2i", 0.2249, 0.1294, 0.6264], ["C", "2i", 0.247, 0.9554, 0.2578], ["C", "2i", 0.2532, 0.1527, 0.1285], ["C", "2i", 0.3188, 0.3137, 0.1134], ["C", "2i", 0.3229, 0.1285, 0.242], ["C", "2i", 0.458, 0.4536, 0.2134], ["C", "2i", 0.465, 0.2697, 0.3416], ["C", "2i", 0.4712, 0.568, 0.6738], ["H", "2i", 0.0493, 0.3425, 0.419], ["H", "2i", 0.0461, 0.659, 0.1905], ["H", "2i", 0.1764, 0.6301, 0.3819], ["H", "2i", 0.1677, 0.2109, 0.6882], ["H", "2i", 0.1574, 0.1097, 0.5291], ["H", "2i", 0.2, 0.5702, 0.9774], ["H", "2i", 0.1489, 0.0425, 0.0516], ["H", "2i", 0.1386, 0.2445, 0.947], ["H", "2i", 0.3321, 0.8667, 0.9587], ["H", "2i", 0.4003, 0.1815, 0.6456], ["H", "2i", 0.3666, 0.4598, 0.5953], ["H", "2i", 0.4805, 0.1265, 0.4394], ["H", "2i", 0.507, 0.5782, 0.1993], ["O", "2i", 0.1061, 0.8336, 0.1682], ["O", "2i", 0.1487, 0.9635, 0.6448], ["O", "2i", 0.2526, 0.3456, 0.0072], ["O", "2i", 0.3552, 0.0819, 0.8406], ["O", "2i", 0.3227, 0.9361, 0.3585], ["O", "2i", 0.4556, 0.7476, 0.549], ["N", "2i", -0.0086, 0.5326, 0.2013]], "relaxed_in": "r²SCAN+rVV10", "before_relaxation": {"source": "a measured one from the Crystallography Open Database", "space_group": "P-1", "cell": {"a": 7.066, "b": 8.934, "c": 11.824, "alpha": 100.57, "beta": 100.96, "gamma": 109.97}, "sites": [["C", "2i", 0.0001, 0.365, 0.3278], ["C", "2i", 0.0653, 0.5213, 0.312], ["C", "2i", 0.1292, 0.5794, 0.8855], ["C", "2i", 0.1322, 0.7687, 0.7674], ["C", "2i", 0.1983, 0.7383, 0.8759], ["C", "2i", 0.2069, 0.943, 0.7592], ["C", "2i", 0.214, 0.1199, 0.6355], ["C", "2i", 0.264, 0.9564, 0.265], ["C", "2i", 0.2706, 0.1478, 0.1333], ["C", "2i", 0.3304, 0.3026, 0.1163], ["C", "2i", 0.3327, 0.1247, 0.2457], ["C", "2i", 0.4548, 0.4413, 0.2122], ["C", "2i", 0.4598, 0.2643, 0.3419], ["C", "2i", 0.4839, 0.5803, 0.677], ["H", "2i", 0.0448, 0.3492, 0.4023], ["H", "2i", 0.0449, 0.6457, 0.1992], ["H", "2i", 0.1558, 0.6106, 0.376], ["H", "2i", 0.1599, 0.1857, 0.6831], ["H", "2i", 0.1656, 0.1148, 0.5528], ["H", "2i", 0.1743, 0.559, 0.9582], ["H", "2i", 0.1872, 0.0566, 0.069], ["H", "2i", 0.2272, 0.2464, 0.9549], ["H", "2i", 0.2888, 0.8251, 0.9415], ["H", "2i", 0.3642, 0.1689, 0.6605], ["H", "2i", 0.4024, 0.4881, 0.613], ["H", "2i", 0.4893, 0.1548, 0.4529], ["H", "2i", 0.4955, 0.5468, 0.2009], ["O", "2i", 0.1317, 0.8384, 0.1734], ["O", "2i", 0.142, 0.9543, 0.6509], ["O", "2i", 0.276, 0.3333, 0.0081], ["O", "2i", 0.3168, 0.0593, 0.8436], ["O", "2i", 0.3266, 0.9338, 0.3614], ["O", "2i", 0.4692, 0.7476, 0.5472], ["N", "2i", 0.0017, 0.5469, 0.2074]]}}, "measured": ["The calculation began from the structure of COD 4507055 (Crystal Growth & Design, 2012, doi:10.1021/cg301267h)."], "notes_on_the_results": {"notes": ["Its volume ends 10% smaller than in the measured structure from which it began. The calculation leaves out thermal and zero-point expansion.", "The strongest bonds, judged by their lengths, form separate C₇H₈O₂N and C₇H₅O₄ groups, and the shortest contact between those is H–O at 1.53 Å. Between atoms other than H it is O–N at 2.62 Å.", "Started from a learned potential's guess instead, DFT ends with 26 of the 68 atoms over 0.15 Å from the places that are given, by up to 0.78 Å for H, in a cell that is strained by up to 4%. That is 125 meV higher for all 68 atoms together.", "No moments survive from a start with parallel spins.", "The band gap is indirect, from a point near k = (0.19, 0.23, 0.14) to the zone-boundary point k = (0.5, −0.5, 0.5). The least direct gap lies at a point near k = (0.24, 0.3, 0.01). Here k is in the reciprocal axes of the conventional cell.", "In our tests on crystals of molecules, so narrow a gap in r²SCAN+rVV10 was typically 25 to 40% narrower than HSE06's, which may itself be too narrow."]}, "run_times": {"relaxation_and_ground_state": ["The learned potential PET-MAD, first guess at the structure, which DFT may not use (68 atoms): 59 s on 4 vCPUs (AMD EPYC).", "r²SCAN+rVV10 single point, 2 runs (68 atoms, 18 k-points, spin-polarised): 15 to 19 s each on 16 vCPUs (AMD EPYC).", "r²SCAN+rVV10 relaxation, 7 runs (68 atoms): from 6 s (12 k-points, 2 steps) to 37 s (18 k-points, 14 steps) on 16 vCPUs, summing to 2.8 min.", "r²SCAN+rVV10 single point with band energies, 2 runs (68 atoms, 18 k-points): 17 s (bands at 85 k-points) and 24 s (bands at 52 k-points) on 16 vCPUs (AMD EPYC).", "Together these used 68 vCPU-minutes."]}}